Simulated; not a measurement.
{"series": "A radical breaks one of a surface atom's bonds (the etchant: H; the surface: α-cristobalite SiO₂(101) with 4.9 F per nm²; the site: 1; the atom's end groups at first: F; the atom that the radical attacks: its neighbour; the kind of bond: one to the solid; the earlier steps' gas: HF)", "what_changes": "the number of earlier steps on that atom", "about": "These values are gathered from the members' own records, and the series may have further members that aren't given here. A pair of members is compared in the methods that have both. The methods disagree on it if two put it in opposite orders, each by more than any stated margin, and it's otherwise too close to tell if one is within that margin. Signs are counted likewise. A percentage is null where the mean size is within the margin. Agreement between methods doesn't show that they're right.", "quantities": [{"quantity": "the barrier from the lowest earlier minimum on the surface to the saddle, in eV", "methods_and_checks": [{"for": ["0, (*O)₃SiF, bond to *O (a back bond)", "2, (*O)SiF₃, bond to *O (a back bond)"], "about": "Plane-wave PAW DFT on slabs in VASP 6.6.1, with no zero-point terms. A learned potential proposed the structures, r²SCAN+rVV10 converged them, and any other method is a single point on those. For five abstractions of H from silanes and germane by H or Br atoms in the gas, whose measured activation energies are 0.03 to 0.22 eV, r²SCAN+rVV10 and HSE06-D3(BJ) gave no barrier, and CCSD(T) on r²SCAN+rVV10's paths was 67% too low, so all missed our mark. The highest step of one atom's removal didn't predict the measured activation energies of eight whole etches of Si and SiO₂, and missed our mark. Three of those, all by halogens or their atoms, had a stage for which no path to a stable product was found, and the other five were off by 0.8 eV on average (about 80%). These checks, and any counts of repeated searches, are from calculations in our DFT code, another code. The quickest 26 of 28 steps that were searched afresh in both codes had the same sort of outcome, though in one a search found only a part of the path. Their r²SCAN+rVV10 barriers and other energies differed by a mean 0.018 eV (under 2%), and by at most 0.05 eV but for two reaction energies (0.13 and 0.28 eV), whose searches probably found different products. The other 2 weren't compared. RPBE has no dispersion term, so can put a state that dispersion binds, as it does a large adsorbed molecule, far too high. The methods' agreement is therefore also counted without it. A value “on a cluster” is a hybrid's on the slab, corrected to the named method on a cluster that is cut from it, and so isn't independent of that hybrid's."}, {"for": ["1, (*O)₂SiF₂, bond to *O (a back bond)"], "about": "Plane-wave PAW DFT on slabs in VASP 6.6.1, with no zero-point terms. A learned potential proposed the structures, r²SCAN+rVV10 converged them, and any other method is a single point on those. For five abstractions of H from silanes and germane by H or Br atoms in the gas, whose measured activation energies are 0.03 to 0.22 eV, r²SCAN+rVV10 and HSE06-D3(BJ) gave no barrier, and CCSD(T) on r²SCAN+rVV10's paths was 67% too low, so all missed our mark. The highest step of one atom's removal didn't predict the measured activation energies of eight whole etches of Si and SiO₂, and missed our mark. Three of those, all by halogens or their atoms, had a stage for which no path to a stable product was found, and the other five were off by 0.8 eV on average (about 80%). These checks, and any counts of repeated searches, are from calculations in our DFT code, another code. The quickest 26 of 28 steps that were searched afresh in both codes had the same sort of outcome, though in one a search found only a part of the path. Their r²SCAN+rVV10 barriers and other energies differed by a mean 0.018 eV (under 2%), and by at most 0.05 eV but for two reaction energies (0.13 and 0.28 eV), whose searches probably found different products. The other 2 weren't compared. RPBE has no dispersion term, so can put a state that dispersion binds, as it does a large adsorbed molecule, far too high. The methods' agreement is therefore also counted without it."}], "members": [{"member": "0, (*O)₃SiF, bond to *O (a back bond)", "note": "Its own record lists a doubt.", "r²SCAN+rVV10": 1.65, "CCSD(T) on a cluster": 2.01, "HSE06-D3(BJ)": 1.75, "rev-vdW-DF2": 1.44, "RPBE": 1.49, "ωB97M-V on a cluster": 1.89}, {"member": "1, (*O)₂SiF₂, bond to *O (a back bond)", "note": "No path was found."}, {"member": "2, (*O)SiF₃, bond to *O (a back bond)", "note": "Its own record lists a doubt.", "r²SCAN+rVV10": 1.53, "CCSD(T) on a cluster": 1.89, "HSE06-D3(BJ)": 1.63, "rev-vdW-DF2": 1.33, "RPBE": 1.34, "ωB97M-V on a cluster": 1.78}], "agreement": {"margin": 0.03, "all methods but CCSD(T) on a cluster and RPBE and ωB97M-V on a cluster": {"on_each_member's_sign": {"agree": 2, "disagree": 0}, "on_each_pair's_order": {"agree": 1, "disagree": 0}}, "all methods": {"on_each_member's_sign": {"agree": 2, "disagree": 0}, "on_each_pair's_order": {"agree": 1, "disagree": 0}}, "HSE06-D3(BJ) against r²SCAN+rVV10": {"on_each_member's_sign": {"agree": 2, "disagree": 0}, "on_each_pair's_order": {"agree": 1, "disagree": 0}, "mean_difference": 0.1, "mean_absolute_difference_as_percent_of_the_mean_size": 6.3, "mean_absolute_difference_in_changes_between_members_as_percent_of_their_mean_size": 0.0}, "rev-vdW-DF2 against r²SCAN+rVV10": {"on_each_member's_sign": {"agree": 2, "disagree": 0}, "on_each_pair's_order": {"agree": 1, "disagree": 0}, "mean_difference": -0.205, "mean_absolute_difference_as_percent_of_the_mean_size": 12.9, "mean_absolute_difference_in_changes_between_members_as_percent_of_their_mean_size": 8.3}, "CCSD(T) on a cluster against r²SCAN+rVV10": {"on_each_member's_sign": {"agree": 2, "disagree": 0}, "on_each_pair's_order": {"agree": 1, "disagree": 0}, "mean_difference": 0.36, "mean_absolute_difference_as_percent_of_the_mean_size": 22.6, "mean_absolute_difference_in_changes_between_members_as_percent_of_their_mean_size": 0.0}, "RPBE against r²SCAN+rVV10": {"on_each_member's_sign": {"agree": 2, "disagree": 0}, "on_each_pair's_order": {"agree": 1, "disagree": 0}, "mean_difference": -0.175, "mean_absolute_difference_as_percent_of_the_mean_size": 11.0, "mean_absolute_difference_in_changes_between_members_as_percent_of_their_mean_size": 25.0}, "ωB97M-V on a cluster against r²SCAN+rVV10": {"on_each_member's_sign": {"agree": 2, "disagree": 0}, "on_each_pair's_order": {"agree": 1, "disagree": 0}, "mean_difference": 0.245, "mean_absolute_difference_as_percent_of_the_mean_size": 15.4, "mean_absolute_difference_in_changes_between_members_as_percent_of_their_mean_size": 8.3}}}, {"quantity": "the largest rise on the whole way from the reactants to the products, any desorption included, in eV", "methods_and_checks": [{"for": ["0, (*O)₃SiF, bond to *O (a back bond)", "2, (*O)SiF₃, bond to *O (a back bond)"], "about": "Plane-wave PAW DFT on slabs in VASP 6.6.1, with no zero-point terms. A learned potential proposed the structures, r²SCAN+rVV10 converged them, and any other method is a single point on those. For five abstractions of H from silanes and germane by H or Br atoms in the gas, whose measured activation energies are 0.03 to 0.22 eV, r²SCAN+rVV10 and HSE06-D3(BJ) gave no barrier, and CCSD(T) on r²SCAN+rVV10's paths was 67% too low, so all missed our mark. The highest step of one atom's removal didn't predict the measured activation energies of eight whole etches of Si and SiO₂, and missed our mark. Three of those, all by halogens or their atoms, had a stage for which no path to a stable product was found, and the other five were off by 0.8 eV on average (about 80%). These checks, and any counts of repeated searches, are from calculations in our DFT code, another code. The quickest 26 of 28 steps that were searched afresh in both codes had the same sort of outcome, though in one a search found only a part of the path. Their r²SCAN+rVV10 barriers and other energies differed by a mean 0.018 eV (under 2%), and by at most 0.05 eV but for two reaction energies (0.13 and 0.28 eV), whose searches probably found different products. The other 2 weren't compared. RPBE has no dispersion term, so can put a state that dispersion binds, as it does a large adsorbed molecule, far too high. The methods' agreement is therefore also counted without it. A value “on a cluster” is a hybrid's on the slab, corrected to the named method on a cluster that is cut from it, and so isn't independent of that hybrid's."}, {"for": ["1, (*O)₂SiF₂, bond to *O (a back bond)"], "about": "Plane-wave PAW DFT on slabs in VASP 6.6.1, with no zero-point terms. A learned potential proposed the structures, r²SCAN+rVV10 converged them, and any other method is a single point on those. For five abstractions of H from silanes and germane by H or Br atoms in the gas, whose measured activation energies are 0.03 to 0.22 eV, r²SCAN+rVV10 and HSE06-D3(BJ) gave no barrier, and CCSD(T) on r²SCAN+rVV10's paths was 67% too low, so all missed our mark. The highest step of one atom's removal didn't predict the measured activation energies of eight whole etches of Si and SiO₂, and missed our mark. Three of those, all by halogens or their atoms, had a stage for which no path to a stable product was found, and the other five were off by 0.8 eV on average (about 80%). These checks, and any counts of repeated searches, are from calculations in our DFT code, another code. The quickest 26 of 28 steps that were searched afresh in both codes had the same sort of outcome, though in one a search found only a part of the path. Their r²SCAN+rVV10 barriers and other energies differed by a mean 0.018 eV (under 2%), and by at most 0.05 eV but for two reaction energies (0.13 and 0.28 eV), whose searches probably found different products. The other 2 weren't compared. RPBE has no dispersion term, so can put a state that dispersion binds, as it does a large adsorbed molecule, far too high. The methods' agreement is therefore also counted without it."}], "members": [{"member": "0, (*O)₃SiF, bond to *O (a back bond)", "note": "Its own record lists a doubt.", "r²SCAN+rVV10": 1.65, "CCSD(T) on a cluster": 2.01, "HSE06-D3(BJ)": 1.75, "rev-vdW-DF2": 1.44, "RPBE": 1.57, "ωB97M-V on a cluster": 1.9}, {"member": "1, (*O)₂SiF₂, bond to *O (a back bond)", "note": "No path was found."}, {"member": "2, (*O)SiF₃, bond to *O (a back bond)", "note": "Its own record lists a doubt.", "r²SCAN+rVV10": 1.53, "CCSD(T) on a cluster": 1.89, "HSE06-D3(BJ)": 1.63, "rev-vdW-DF2": 1.33, "RPBE": 1.44, "ωB97M-V on a cluster": 1.79}], "agreement": {"margin": 0.03, "all methods but CCSD(T) on a cluster and RPBE and ωB97M-V on a cluster": {"on_each_member's_sign": {"agree": 2, "disagree": 0}, "on_each_pair's_order": {"agree": 1, "disagree": 0}}, "all methods": {"on_each_member's_sign": {"agree": 2, "disagree": 0}, "on_each_pair's_order": {"agree": 1, "disagree": 0}}, "HSE06-D3(BJ) against r²SCAN+rVV10": {"on_each_member's_sign": {"agree": 2, "disagree": 0}, "on_each_pair's_order": {"agree": 1, "disagree": 0}, "mean_difference": 0.1, "mean_absolute_difference_as_percent_of_the_mean_size": 6.3, "mean_absolute_difference_in_changes_between_members_as_percent_of_their_mean_size": 0.0}, "rev-vdW-DF2 against r²SCAN+rVV10": {"on_each_member's_sign": {"agree": 2, "disagree": 0}, "on_each_pair's_order": {"agree": 1, "disagree": 0}, "mean_difference": -0.205, "mean_absolute_difference_as_percent_of_the_mean_size": 12.9, "mean_absolute_difference_in_changes_between_members_as_percent_of_their_mean_size": 8.3}, "CCSD(T) on a cluster against r²SCAN+rVV10": {"on_each_member's_sign": {"agree": 2, "disagree": 0}, "on_each_pair's_order": {"agree": 1, "disagree": 0}, "mean_difference": 0.36, "mean_absolute_difference_as_percent_of_the_mean_size": 22.6, "mean_absolute_difference_in_changes_between_members_as_percent_of_their_mean_size": 0.0}, "RPBE against r²SCAN+rVV10": {"on_each_member's_sign": {"agree": 2, "disagree": 0}, "on_each_pair's_order": {"agree": 1, "disagree": 0}, "mean_difference": -0.085, "mean_absolute_difference_as_percent_of_the_mean_size": 5.3, "mean_absolute_difference_in_changes_between_members_as_percent_of_their_mean_size": 8.3}, "ωB97M-V on a cluster against r²SCAN+rVV10": {"on_each_member's_sign": {"agree": 2, "disagree": 0}, "on_each_pair's_order": {"agree": 1, "disagree": 0}, "mean_difference": 0.255, "mean_absolute_difference_as_percent_of_the_mean_size": 16.0, "mean_absolute_difference_in_changes_between_members_as_percent_of_their_mean_size": 8.3}}}, {"quantity": "the saddle's energy from the gas, in eV", "methods_and_checks": [{"for": ["0, (*O)₃SiF, bond to *O (a back bond)", "2, (*O)SiF₃, bond to *O (a back bond)"], "about": "Plane-wave PAW DFT on slabs in VASP 6.6.1, with no zero-point terms. A learned potential proposed the structures, r²SCAN+rVV10 converged them, and any other method is a single point on those. For five abstractions of H from silanes and germane by H or Br atoms in the gas, whose measured activation energies are 0.03 to 0.22 eV, r²SCAN+rVV10 and HSE06-D3(BJ) gave no barrier, and CCSD(T) on r²SCAN+rVV10's paths was 67% too low, so all missed our mark. The highest step of one atom's removal didn't predict the measured activation energies of eight whole etches of Si and SiO₂, and missed our mark. Three of those, all by halogens or their atoms, had a stage for which no path to a stable product was found, and the other five were off by 0.8 eV on average (about 80%). These checks, and any counts of repeated searches, are from calculations in our DFT code, another code. The quickest 26 of 28 steps that were searched afresh in both codes had the same sort of outcome, though in one a search found only a part of the path. Their r²SCAN+rVV10 barriers and other energies differed by a mean 0.018 eV (under 2%), and by at most 0.05 eV but for two reaction energies (0.13 and 0.28 eV), whose searches probably found different products. The other 2 weren't compared. RPBE has no dispersion term, so can put a state that dispersion binds, as it does a large adsorbed molecule, far too high. The methods' agreement is therefore also counted without it. A value “on a cluster” is a hybrid's on the slab, corrected to the named method on a cluster that is cut from it, and so isn't independent of that hybrid's."}, {"for": ["1, (*O)₂SiF₂, bond to *O (a back bond)"], "about": "Plane-wave PAW DFT on slabs in VASP 6.6.1, with no zero-point terms. A learned potential proposed the structures, r²SCAN+rVV10 converged them, and any other method is a single point on those. For five abstractions of H from silanes and germane by H or Br atoms in the gas, whose measured activation energies are 0.03 to 0.22 eV, r²SCAN+rVV10 and HSE06-D3(BJ) gave no barrier, and CCSD(T) on r²SCAN+rVV10's paths was 67% too low, so all missed our mark. The highest step of one atom's removal didn't predict the measured activation energies of eight whole etches of Si and SiO₂, and missed our mark. Three of those, all by halogens or their atoms, had a stage for which no path to a stable product was found, and the other five were off by 0.8 eV on average (about 80%). These checks, and any counts of repeated searches, are from calculations in our DFT code, another code. The quickest 26 of 28 steps that were searched afresh in both codes had the same sort of outcome, though in one a search found only a part of the path. Their r²SCAN+rVV10 barriers and other energies differed by a mean 0.018 eV (under 2%), and by at most 0.05 eV but for two reaction energies (0.13 and 0.28 eV), whose searches probably found different products. The other 2 weren't compared. RPBE has no dispersion term, so can put a state that dispersion binds, as it does a large adsorbed molecule, far too high. The methods' agreement is therefore also counted without it."}], "members": [{"member": "0, (*O)₃SiF, bond to *O (a back bond)", "note": "Its own record lists a doubt.", "r²SCAN+rVV10": 1.57, "CCSD(T) on a cluster": 1.99, "HSE06-D3(BJ)": 1.72, "rev-vdW-DF2": 1.37, "RPBE": 1.57, "ωB97M-V on a cluster": 1.9}, {"member": "1, (*O)₂SiF₂, bond to *O (a back bond)", "note": "No path was found."}, {"member": "2, (*O)SiF₃, bond to *O (a back bond)", "note": "Its own record lists a doubt.", "r²SCAN+rVV10": 1.47, "CCSD(T) on a cluster": 1.88, "HSE06-D3(BJ)": 1.62, "rev-vdW-DF2": 1.27, "RPBE": 1.44, "ωB97M-V on a cluster": 1.79}], "agreement": {"margin": 0.03, "all methods but CCSD(T) on a cluster and RPBE and ωB97M-V on a cluster": {"on_each_member's_sign": {"agree": 2, "disagree": 0}, "on_each_pair's_order": {"agree": 1, "disagree": 0}}, "all methods": {"on_each_member's_sign": {"agree": 2, "disagree": 0}, "on_each_pair's_order": {"agree": 1, "disagree": 0}}, "HSE06-D3(BJ) against r²SCAN+rVV10": {"on_each_member's_sign": {"agree": 2, "disagree": 0}, "on_each_pair's_order": {"agree": 1, "disagree": 0}, "mean_difference": 0.15, "mean_absolute_difference_as_percent_of_the_mean_size": 9.9, "mean_absolute_difference_in_changes_between_members_as_percent_of_their_mean_size": 0.0}, "rev-vdW-DF2 against r²SCAN+rVV10": {"on_each_member's_sign": {"agree": 2, "disagree": 0}, "on_each_pair's_order": {"agree": 1, "disagree": 0}, "mean_difference": -0.2, "mean_absolute_difference_as_percent_of_the_mean_size": 13.2, "mean_absolute_difference_in_changes_between_members_as_percent_of_their_mean_size": 0.0}, "CCSD(T) on a cluster against r²SCAN+rVV10": {"on_each_member's_sign": {"agree": 2, "disagree": 0}, "on_each_pair's_order": {"agree": 1, "disagree": 0}, "mean_difference": 0.415, "mean_absolute_difference_as_percent_of_the_mean_size": 27.3, "mean_absolute_difference_in_changes_between_members_as_percent_of_their_mean_size": 10.0}, "RPBE against r²SCAN+rVV10": {"on_each_member's_sign": {"agree": 2, "disagree": 0}, "on_each_pair's_order": {"agree": 1, "disagree": 0}, "mean_difference": -0.015, "mean_absolute_difference_as_percent_of_the_mean_size": 1.0, "mean_absolute_difference_in_changes_between_members_as_percent_of_their_mean_size": 30.0}, "ωB97M-V on a cluster against r²SCAN+rVV10": {"on_each_member's_sign": {"agree": 2, "disagree": 0}, "on_each_pair's_order": {"agree": 1, "disagree": 0}, "mean_difference": 0.325, "mean_absolute_difference_as_percent_of_the_mean_size": 21.4, "mean_absolute_difference_in_changes_between_members_as_percent_of_their_mean_size": 10.0}}}, {"quantity": "the adsorption energy, in eV", "methods_and_checks": [{"for": ["0, (*O)₃SiF, bond to *O (a back bond)", "2, (*O)SiF₃, bond to *O (a back bond)"], "about": "Plane-wave PAW DFT on slabs in VASP 6.6.1, with no zero-point terms. A learned potential proposed the structures, r²SCAN+rVV10 converged them, and any other method is a single point on those. For five abstractions of H from silanes and germane by H or Br atoms in the gas, whose measured activation energies are 0.03 to 0.22 eV, r²SCAN+rVV10 and HSE06-D3(BJ) gave no barrier, and CCSD(T) on r²SCAN+rVV10's paths was 67% too low, so all missed our mark. The highest step of one atom's removal didn't predict the measured activation energies of eight whole etches of Si and SiO₂, and missed our mark. Three of those, all by halogens or their atoms, had a stage for which no path to a stable product was found, and the other five were off by 0.8 eV on average (about 80%). These checks, and any counts of repeated searches, are from calculations in our DFT code, another code. The quickest 26 of 28 steps that were searched afresh in both codes had the same sort of outcome, though in one a search found only a part of the path. Their r²SCAN+rVV10 barriers and other energies differed by a mean 0.018 eV (under 2%), and by at most 0.05 eV but for two reaction energies (0.13 and 0.28 eV), whose searches probably found different products. The other 2 weren't compared. RPBE has no dispersion term, so can put a state that dispersion binds, as it does a large adsorbed molecule, far too high. The methods' agreement is therefore also counted without it. A value “on a cluster” is a hybrid's on the slab, corrected to the named method on a cluster that is cut from it, and so isn't independent of that hybrid's."}, {"for": ["1, (*O)₂SiF₂, bond to *O (a back bond)"], "about": "Plane-wave PAW DFT on slabs in VASP 6.6.1, with no zero-point terms. A learned potential proposed the structures, r²SCAN+rVV10 converged them, and any other method is a single point on those. For five abstractions of H from silanes and germane by H or Br atoms in the gas, whose measured activation energies are 0.03 to 0.22 eV, r²SCAN+rVV10 and HSE06-D3(BJ) gave no barrier, and CCSD(T) on r²SCAN+rVV10's paths was 67% too low, so all missed our mark. The highest step of one atom's removal didn't predict the measured activation energies of eight whole etches of Si and SiO₂, and missed our mark. Three of those, all by halogens or their atoms, had a stage for which no path to a stable product was found, and the other five were off by 0.8 eV on average (about 80%). These checks, and any counts of repeated searches, are from calculations in our DFT code, another code. The quickest 26 of 28 steps that were searched afresh in both codes had the same sort of outcome, though in one a search found only a part of the path. Their r²SCAN+rVV10 barriers and other energies differed by a mean 0.018 eV (under 2%), and by at most 0.05 eV but for two reaction energies (0.13 and 0.28 eV), whose searches probably found different products. The other 2 weren't compared. RPBE has no dispersion term, so can put a state that dispersion binds, as it does a large adsorbed molecule, far too high. The methods' agreement is therefore also counted without it."}], "members": [{"member": "0, (*O)₃SiF, bond to *O (a back bond)", "note": "Its own record lists a doubt.", "r²SCAN+rVV10": -0.08, "CCSD(T) on a cluster": -0.02, "HSE06-D3(BJ)": -0.03, "rev-vdW-DF2": -0.07, "RPBE": 0.08, "ωB97M-V on a cluster": 0.0}, {"member": "1, (*O)₂SiF₂, bond to *O (a back bond)", "note": "Its own record lists a doubt.", "r²SCAN+rVV10": -0.08, "HSE06-D3(BJ)": -0.04, "rev-vdW-DF2": -0.07, "RPBE": 0.08}, {"member": "2, (*O)SiF₃, bond to *O (a back bond)", "note": "Its own record lists a doubt.", "r²SCAN+rVV10": -0.06, "CCSD(T) on a cluster": -0.01, "HSE06-D3(BJ)": -0.02, "rev-vdW-DF2": -0.05, "RPBE": 0.1, "ωB97M-V on a cluster": 0.01}], "agreement": {"margin": 0.03, "all methods but CCSD(T) on a cluster and RPBE and ωB97M-V on a cluster": {"on_each_member's_sign": {"agree": 1, "disagree": 0, "too_close_to_tell": 2}, "on_each_pair's_order": {"agree": 0, "disagree": 0, "too_close_to_tell": 3}}, "all methods": {"on_each_member's_sign": {"agree": 0, "disagree": 3}, "on_each_pair's_order": {"agree": 0, "disagree": 0, "too_close_to_tell": 3}}, "HSE06-D3(BJ) against r²SCAN+rVV10": {"on_each_member's_sign": {"agree": 1, "disagree": 0, "too_close_to_tell": 2}, "on_each_pair's_order": {"agree": 0, "disagree": 0, "too_close_to_tell": 3}, "mean_difference": 0.0433, "mean_absolute_difference_as_percent_of_the_mean_size": 59.1, "mean_absolute_difference_in_changes_between_members_as_percent_of_their_mean_size": null}, "rev-vdW-DF2 against r²SCAN+rVV10": {"on_each_member's_sign": {"agree": 3, "disagree": 0}, "on_each_pair's_order": {"agree": 0, "disagree": 0, "too_close_to_tell": 3}, "mean_difference": 0.01, "mean_absolute_difference_as_percent_of_the_mean_size": 13.6, "mean_absolute_difference_in_changes_between_members_as_percent_of_their_mean_size": null}, "RPBE against r²SCAN+rVV10": {"on_each_member's_sign": {"agree": 0, "disagree": 3}, "on_each_pair's_order": {"agree": 0, "disagree": 0, "too_close_to_tell": 3}, "mean_difference": 0.16, "mean_absolute_difference_as_percent_of_the_mean_size": 218.2, "mean_absolute_difference_in_changes_between_members_as_percent_of_their_mean_size": null}, "CCSD(T) on a cluster against r²SCAN+rVV10": {"on_each_member's_sign": {"agree": 0, "disagree": 0, "too_close_to_tell": 2}, "on_each_pair's_order": {"agree": 0, "disagree": 0, "too_close_to_tell": 1}, "mean_difference": 0.055, "mean_absolute_difference_as_percent_of_the_mean_size": 78.6, "mean_absolute_difference_in_changes_between_members_as_percent_of_their_mean_size": null}, "ωB97M-V on a cluster against r²SCAN+rVV10": {"on_each_member's_sign": {"agree": 0, "disagree": 0, "too_close_to_tell": 2}, "on_each_pair's_order": {"agree": 0, "disagree": 0, "too_close_to_tell": 1}, "mean_difference": 0.075, "mean_absolute_difference_as_percent_of_the_mean_size": 107.1, "mean_absolute_difference_in_changes_between_members_as_percent_of_their_mean_size": null}}}, {"quantity": "the reaction energy, in eV", "methods_and_checks": [{"for": ["0, (*O)₃SiF, bond to *O (a back bond)", "2, (*O)SiF₃, bond to *O (a back bond)"], "about": "Plane-wave PAW DFT on slabs in VASP 6.6.1, with no zero-point terms. A learned potential proposed the structures, r²SCAN+rVV10 converged them, and any other method is a single point on those. For five abstractions of H from silanes and germane by H or Br atoms in the gas, whose measured activation energies are 0.03 to 0.22 eV, r²SCAN+rVV10 and HSE06-D3(BJ) gave no barrier, and CCSD(T) on r²SCAN+rVV10's paths was 67% too low, so all missed our mark. The highest step of one atom's removal didn't predict the measured activation energies of eight whole etches of Si and SiO₂, and missed our mark. Three of those, all by halogens or their atoms, had a stage for which no path to a stable product was found, and the other five were off by 0.8 eV on average (about 80%). These checks, and any counts of repeated searches, are from calculations in our DFT code, another code. The quickest 26 of 28 steps that were searched afresh in both codes had the same sort of outcome, though in one a search found only a part of the path. Their r²SCAN+rVV10 barriers and other energies differed by a mean 0.018 eV (under 2%), and by at most 0.05 eV but for two reaction energies (0.13 and 0.28 eV), whose searches probably found different products. The other 2 weren't compared. RPBE has no dispersion term, so can put a state that dispersion binds, as it does a large adsorbed molecule, far too high. The methods' agreement is therefore also counted without it. A value “on a cluster” is a hybrid's on the slab, corrected to the named method on a cluster that is cut from it, and so isn't independent of that hybrid's."}, {"for": ["1, (*O)₂SiF₂, bond to *O (a back bond)"], "about": "Plane-wave PAW DFT on slabs in VASP 6.6.1, with no zero-point terms. A learned potential proposed the structures, r²SCAN+rVV10 converged them, and any other method is a single point on those. For five abstractions of H from silanes and germane by H or Br atoms in the gas, whose measured activation energies are 0.03 to 0.22 eV, r²SCAN+rVV10 and HSE06-D3(BJ) gave no barrier, and CCSD(T) on r²SCAN+rVV10's paths was 67% too low, so all missed our mark. The highest step of one atom's removal didn't predict the measured activation energies of eight whole etches of Si and SiO₂, and missed our mark. Three of those, all by halogens or their atoms, had a stage for which no path to a stable product was found, and the other five were off by 0.8 eV on average (about 80%). These checks, and any counts of repeated searches, are from calculations in our DFT code, another code. The quickest 26 of 28 steps that were searched afresh in both codes had the same sort of outcome, though in one a search found only a part of the path. Their r²SCAN+rVV10 barriers and other energies differed by a mean 0.018 eV (under 2%), and by at most 0.05 eV but for two reaction energies (0.13 and 0.28 eV), whose searches probably found different products. The other 2 weren't compared. RPBE has no dispersion term, so can put a state that dispersion binds, as it does a large adsorbed molecule, far too high. The methods' agreement is therefore also counted without it."}], "members": [{"member": "0, (*O)₃SiF, bond to *O (a back bond)", "note": "Its own record lists a doubt. It's to the lowest product found, which is at another bond or site than the path. The path's own is +0.97 eV in r²SCAN+rVV10.", "r²SCAN+rVV10": 0.7, "HSE06-D3(BJ)": 0.75, "rev-vdW-DF2": 0.48, "RPBE": 0.62}, {"member": "1, (*O)₂SiF₂, bond to *O (a back bond)", "note": "Other bonds changed too, so its value isn't this step's."}, {"member": "2, (*O)SiF₃, bond to *O (a back bond)", "note": "Its own record lists a doubt. It's to the lowest product found. The path's own is +1.00 eV in r²SCAN+rVV10.", "r²SCAN+rVV10": 0.84, "HSE06-D3(BJ)": 0.83, "rev-vdW-DF2": 0.52, "RPBE": 0.09}], "agreement": {"margin": 0.03, "all methods but RPBE": {"on_each_member's_sign": {"agree": 2, "disagree": 0}, "on_each_pair's_order": {"agree": 1, "disagree": 0}}, "all methods": {"on_each_member's_sign": {"agree": 2, "disagree": 0}, "on_each_pair's_order": {"agree": 0, "disagree": 1}}, "HSE06-D3(BJ) against r²SCAN+rVV10": {"on_each_member's_sign": {"agree": 2, "disagree": 0}, "on_each_pair's_order": {"agree": 1, "disagree": 0}, "mean_difference": 0.02, "mean_absolute_difference_as_percent_of_the_mean_size": 3.9, "mean_absolute_difference_in_changes_between_members_as_percent_of_their_mean_size": 42.9}, "rev-vdW-DF2 against r²SCAN+rVV10": {"on_each_member's_sign": {"agree": 2, "disagree": 0}, "on_each_pair's_order": {"agree": 1, "disagree": 0}, "mean_difference": -0.27, "mean_absolute_difference_as_percent_of_the_mean_size": 35.1, "mean_absolute_difference_in_changes_between_members_as_percent_of_their_mean_size": 71.4}, "RPBE against r²SCAN+rVV10": {"on_each_member's_sign": {"agree": 2, "disagree": 0}, "on_each_pair's_order": {"agree": 0, "disagree": 1}, "mean_difference": -0.415, "mean_absolute_difference_as_percent_of_the_mean_size": 53.9, "mean_absolute_difference_in_changes_between_members_as_percent_of_their_mean_size": 478.6}}}]}